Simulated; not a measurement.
{"formula": "Ge3N4", "space_group": "I-43d", "property": "surface energy and band edges", "of": {"face": "(2 1 1)", "terminations": ["N, with N at 0.15 Å and Ge at 0.35 Å beneath it as cut", "N, with Ge at 0.15 Å beneath it as cut"]}, "method": {"name": "r²SCAN on a slab", "program": "dft"}, "notes": ["The cut breaks 10.6 Ge–N (1.85 Å) bonds per nm², for the two new faces together.", "The slab's two sides differ, so its energy and stress are their means, and any pair of numbers is in the order of the terminations.", "The slab is bare and stoichiometric. A learned potential (PET-OMat) chose its cut.", "The remaining notes are on the crystal's structure and ground state.", "A real form can lie above another if it is made at high pressure or temperature. DFT can also misrank two forms, as r²SCAN puts rutile above anatase, and hcp Co above bcc.", "The gap in r²SCAN is typically 20 to 30% too narrow, by our tests."], "caution": "Some of these results are doubtful; see the notes after them.", "structure": {"cell": {"a": 6.806}, "sites": [["Ge", "12a", 0.375, 0, 0.25], ["N", "16c", 0.2227, 0.2227, 0.2227]], "relaxed_in": "r²SCAN", "starting_structure": "a calculated one from the Alexandria database", "slab": {"atoms": 84, "thickness_A": 16.7, "surface_cell": {"a": 5.89, "b": 9.62, "gamma": 90.0}}}, "values": {"mean_surface_energy_J_per_m2": null, "ionisation_energy_eV": null, "electron_affinity_eV": null}, "ground_state": {"method": "r²SCAN", "program": "dft", "energy_above_hull_meV_per_atom": 58, "magnetic_order": "none"}, "notes_on_the_results": {"notes": ["As cut, the slab has an electric field inside, from a polar cut or from charge that passes between its sides, and it wasn't relaxed. Another termination of this face needn't have one. Such a field tilts a slab's levels, and makes its energy depend on its thickness. So its figures are unreliable, and none is given as a value.", "The remaining notes are on the crystal's structure and ground state.", "The crystal lies 58 meV per atom above another structure of this formula, one from the Materials Project in space group P31c."], "on_the_method": {"known_error": "None applies, since it gives no value."}}, "run_times": {"this_property": ["The learned potential PET-OMat, first guess at the structure, which DFT may not use (14 atoms): 8 s on 4 vCPUs (AMD EPYC).", "The learned potential PET-OMat, screening and relaxations of candidate slabs, 4 runs (at most 128 atoms): from 2.6 min to 9.2 min (both of those: 1 face) on 16 vCPUs (AMD EPYC), summing to 22 min.", "r²SCAN single point, 24 runs: from 12 s (84 atoms, 4 k-points, cell with vacuum) to 12 min (168 atoms, 30 k-points, cell with vacuum) on 16 vCPUs, summing to 46 min.", "r²SCAN single point, 9 runs: from 17 s (14 atoms, 80 k-points) to 4.0 min (14 atoms, 1,240 k-points) on 4 vCPUs (Intel Xeon), summing to 13 min.", "r²SCAN relaxation in a fixed cell, 6 runs (cell with vacuum): from 23 s (84 atoms, 6 k-points, 7 steps) to 6.0 min (112 atoms, 8 k-points, 21 steps) on 16 vCPUs, summing to 17 min.", "r²SCAN single point with band energies, 3 runs (cell with vacuum): from 1.7 min (140 atoms, 9 k-points, bands at 14 k-points) to 12 min (140 atoms, 6 k-points, bands at 17 k-points) on 16 vCPUs, summing to 15 min.", "r²SCAN single point with band energies (14 atoms, 4×4×4 k-mesh, bands at 1 k-point): 9 s on 4 vCPUs (Intel Xeon).", "HSE06 single point with band energies (14 atoms, 4×4×4 k-mesh, bands at 2 k-points): 39 s on 16 vCPUs (AMD EPYC).", "HSE06 single point, 3 runs (cell with vacuum): from 68 s (84 atoms, 2 k-points) to 2.1 min (70 atoms, 6 k-points) on 16 vCPUs (AMD EPYC), summing to 4.6 min.", "Together these used 29 vCPU-hours.", "These runs were for 7 cuts of its faces together."]}}